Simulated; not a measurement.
{"formula": "NiSnP", "space_group": "P2_1/c", "property": "band gap", "method": {"name": "HSE06, without phonons or spin–orbit coupling, but for the values that name the coupling", "program": "dft", "known_error": "In our tests HSE06 closed several narrow gaps, of up to 0.3 eV, and an optical one of 0.75 eV. A zero can also be false where the real crystal has a lower symmetry."}, "notes": ["The remaining notes are on the crystal's structure and ground state.", "r²SCAN puts grey tin, the reference for Sn, about 0.1 eV per atom too far below white tin, the metal (against the real difference in Mehl et al., arXiv:2010.07168). So a metal's formation energy can be about 0.1 eV too high for each Sn atom, as our fit to measured intermetallics also finds, with a wide scatter. That changes its energy above the hull only where elemental Sn is a competing phase."], "structure": {"cell": {"a": 6.101, "b": 6.036, "c": 6.117, "beta": 116.81}, "sites": [["Ni", "4e", 0.1961, 0.0237, 0.2033], ["Sn", "4e", 0.342, 0.6311, 0.1442], ["P", "4e", 0.1499, 0.1394, 0.8377]], "relaxed_in": "r²SCAN", "starting_structure": "a calculated one from the Alexandria database"}, "values": {"band_gap_eV": 0.0, "band_gap_with_spin_orbit_eV": 0.0}, "ground_state": {"method": "r²SCAN", "program": "dft", "energy_above_hull_meV_per_atom": 33, "band_gap_eV": 0.0, "band_gap_with_spin_orbit_eV": 0.0, "magnetic_order": "none"}, "notes_on_the_results": {"notes": ["The valence and conduction bands overlap, by at least 0.68 eV.", "When HSE06 is made self-consistent with spin–orbit coupling, any gap is still under 0.05 eV."]}, "run_times": {"this_property": ["HSE06 single point with band energies (12 atoms, 90 k-points, bands at 11 k-points): 36 s on 16 vCPUs (AMD EPYC).", "HSE06+SOC single point with band energies (12 atoms, 90 k-points, bands at 3 k-points): 3.8 min on 32 vCPUs (AMD EPYC).", "Together these used 2.2 vCPU-hours."]}}